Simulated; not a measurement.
{"formula": "WCoP8", "space_group": "P-31c", "property": "electric field gradients and quadrupole couplings", "method": {"name": "r²SCAN", "program": "dft", "known_error": "In our tests on 74 crystals, 83 quadrupole couplings of various elements lay typically 10% from the measured ones, and within 25% four times in five, though small ones can be far off."}, "notes": ["Spin–orbit coupling is left out, which can move the gradients at and beside W. In our tests it moved some heavy elements' by next to nothing, and Bi's in Bi₂Se₃ by over half.", "The remaining notes are on the crystal's structure and ground state.", "r²SCAN puts the magnetic metals Cr, Fe and Co too low in energy beside many of their compounds, so one that has been made can seem unstable, most of all where that element is among its competing phases."], "caution": "Some of these results are doubtful; see the notes after them.", "structure": {"cell": {"a": 6.189, "c": 8.733}, "sites": [["W", "2c", "1/3", "2/3", 0.25], ["Co", "2b", 0, 0, 0], ["P", "4f", "1/3", "2/3", 0.5365], ["P", "12i", 0.044, 0.3154, 0.6502]], "relaxed_in": "r²SCAN", "starting_structure": "a guess, made by putting other elements into another crystal's structure, and relaxing or resizing it with learned potentials"}, "values": {"sites": null}, "ground_state": {"method": "r²SCAN", "program": "dft", "energy_above_hull_meV_per_atom": 52, "magnetic_order": "none"}, "notes_on_the_results": {"notes": ["The gradients are for atoms at rest. Vzz is the tensor's principal value of largest size, in 10²¹ V/m², and η its asymmetry. C_Q is the size of eQVzz/h, for ⁵⁹Co, which has spin 7/2 and Q = +420 mb (Stone, IAEA, INDC(NDS)-0833, 2021). A site's number counts its element's sites in the structure's order. None is given as a value, since a gradient at Co didn't settle.", "The gradient at Co didn't settle, since its Vzz of about +0.01 changes by 0.05 on a coarser mesh of k-points.", "Vzz at other sites: W +2.78, P1 −3.63, P2 −5.85.", "At another element's site that isn't called unsure, a coarser mesh of k-points may change the gradient by up to a quarter, or by 0.04 × 10²¹ V/m² where it is small."]}, "run_times": {"this_property": ["r²SCAN single point with electric field gradients, 2 runs (20 atoms): 10 s (384 k-points) and 14 s (648 k-points) on 16 vCPUs (AMD EPYC)."]}}